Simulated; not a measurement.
{"defect": "a vacancy of O", "passivant": "2 H", "place": "0.4 Å into the amorphous SiO₂ from interface 1, Si(001) under SiO₂", "stack": "SiO₂ on Si(001) (model 3)", "series": ["the passivants of one O vacancy (at O203, a vacancy of O) in a stack of SiO₂ on Si(001) (model 3), by the passivant", "2 H at the O vacancy of amorphous SiO₂ in a stack of SiO₂ on Si(001) (model 3), by its depth at interface 1, Si(001) under SiO₂", "2 H, at the vacancy that O203 leaves in a stack of SiO₂ on Si(001) (model 3), and in stacks of the same bonding, by the channel's share of Ge"], "model": "The clean cell has 208 atoms and is 10.9 × 10.9 Å in the plane. It repeats 18 Å of Si and 12 Å of amorphous SiO₂, with no vacuum. In the plane the Si has r²SCAN's lattice constant (a = 5.444 Å). The film is one small, fully bonded network of about 2.2 g/cm³, which stands in for the glass. The channel's atoms with one, two and three bonds to O number 2, 5 and 2 at interface 1, and 2, 5 and 0 at interface 2. The cell is one of 48 networks that were annealed by switching bonds under a model of springs, with six H atoms on chosen sorts of site. The learned potential PET-MAD relaxed the lowest, and r²SCAN chose among eight for a low energy, a clean gap, a small field in the channel and a usual density. The cell was aged until 47 anneals and pushes with PET-MAD proposed nothing that r²SCAN put 0.01 eV lower. r²SCAN then relaxed its atoms and its period. A real interface has many local structures, and this is only one. The disorder of so small a cell leaves a built-in field of about 0.5 V/nm in the film, in HSE06, which shifts its levels with depth.", "method": "Plane-wave PAW DFT in our DFT code, with waves that fade out about a cutoff of 510 eV and end at 561, the one k-point (¼, ¼, ¼) and 0.01 eV of Gaussian smearing. The meta-GGA r²SCAN and the screened hybrid HSE06 each relaxed all the atoms, at a fixed lattice. The learned potential PET-MAD, which knows no charge, relaxed 46 starts of the bare defect and 54 with the passivant, and proposed their forms. Rough neutral single points, and then the relaxed states' orbitals, suggested which charges could be stable with the Fermi level between about -1.6 and 2.7 eV on HSE06's scale below. No charge past ±4 was tried, nor past ±2 in a cell that differs from the clean one only by an O atom or an added H. r²SCAN relaxed the likeliest forms, and any that were built by rule, with the charge +2, +1 or 0 when bare and +4, +2, +1 or 0 with the passivant. In each charge that the bare defect or the passivated one held, it also relaxed any new form among the lowest two that another learned potential found from those forms and 32 or more distortions. For the bare and the passivated defect that search had two rounds, whose starts and forms are counted together, repeats included. The second had more and other distortions, and handed up to twice as many forms to r²SCAN. HSE06 relaxed the lowest of them, and further starts. Each charge's lowest state was then solved again with a free spin and a search for lower electronic states. A charge counts only if it stays at the defect, and its periodic images are removed by this study's own solution of Komsa and Pasquarello's model for layered dielectrics. The single points are only of the charges that HSE06 holds. So small a cell can't show a shallow level. A layer's band edges are calculated apart, in the same functional on a k-mesh, and lined up by the potential at its inner atoms. They are the bulk material's, and lack a thin layer's confinement, though a monolayer's are those of the lone sheet. A crystal's have r²SCAN's shift from spin–orbit coupling, which nothing else has, and a glass's lie in the tails of its bands. No energy has vibrations or temperature.", "known_errors": "Against 10 measured activation energies of H₂'s reaction with dangling bonds and of the H's loss, with zero-point terms, HSE06 was 0.35 eV off on average (16% of their size). That missed our marks, but beat predicting no change between like cases. The others' mean misses were: HISS 0.36 eV (17%), r²SCAN 0.39 eV (18%). At the Si and Ge of a channel, its barriers counted from H₂ in the gas were on average 0.33 eV too low (21%), and its energies to free an H atom 0.48 eV too high (18%). Some of the measured barriers count from H₂ dissolved in the oxide, which could move that first error by 0.1 eV (6%) either way. Those are all in Si, SiGe, SiC or SiO₂, and no other material's, passivant's or step's energy was checked. r²SCAN's anharmonic X–H stretches were on average 2.6% from 12 measured ones, some of them on free surfaces. That failed our check, as it did no better between like cases than predicting no change. Against 10 measured levels of dangling bonds at Si and SiC under SiO₂, HSE06 was 0.58 eV off on average (28% of the gap). That failed our check, as it did no better between like cases than predicting no change. On Si its +1/0 levels were on average 0.31 eV too low (28%), and its 0/−1 levels 0.13 eV too high (12%). On SiC those of a C adatom over a second-layer C, which may not be the measured centre, were 2.01 eV too high (62%). Against 46 measured levels of main-group defects in bulk crystals, placed in the middle of such stacks' channels, HSE06 gave a value for 43, and was 0.13 eV off on average (7% of the gap). That missed our marks, but beat predicting no change between like cases. Against 24 measured levels of transition metals placed likewise, HSE06 was 0.18 eV off on average (13% of the gap). That passed our check. Against 9 measured levels in insulators, which are less surely assigned, HSE06 gave a value for 7, and was 0.54 eV off on average (8% of the insulator's calculated gap), mostly too low. That missed our marks, but beat predicting no change between like cases. Against 36 measured valence offsets at insulators, HSE06 was 0.73 eV off on average (36% of their size), mostly too low. That missed our marks, but beat predicting no change between like cases. HSE06's isotropic hyperfine couplings were a median of 22% from 9 measured ones. That missed our marks, but beat predicting no change between like cases. This stack's HSE06 barrier for holes from Si into amorphous SiO₂, as a mean over its interfaces, is 0.69 eV (15%) under the median of 4 laboratories' measurements. This stack's HSE06 barrier for electrons from the valence edge of Si into amorphous SiO₂, as a mean over its interfaces, is 0.55 eV (13%) under the median of 2 laboratories' measurements. A 4×4 k-mesh moved r²SCAN's formation energies of seven defects by up to 0.03 eV (about 1%) in a stack on Si that is 12 Å wide, and a Si vacancy's by 0.18 eV (about 5%) in one of 11 Å. The search for forms had one round unless the method says two, and it can miss a lower one, above all in a glass. After one round, a harder search put some charge over 0.1 eV lower in r²SCAN in 18 of 70 random defects, by 0.55 eV on average (19% of those formation energies) and up to 1.3. After two, a third round did so in 8 of 50 others, by 0.47 eV on average (23% of those formation energies) and up to 1.0. A state with fewer than two unpaired electrons had our DFT code's light search for lower electronic states, and its standard one lowered none of 180 such states. In 139 defects, VASP's r²SCAN levels on the same structures differed by 0.02 eV on average (0.8% of the first layer's HSE06 gap). In 73 cases drawn at random, a wider search from another seed found a passivated form over 0.1 eV lower in r²SCAN for 21, by up to 3.44 eV (74% of its binding energy). In 69 cases, VASP's r²SCAN binding energy on the same structures differed by 0.03 eV on average (0.5%).", "notes": ["The lone interstitial: In HSE06's charge +1 it brings the new bond O114–H209. In HSE06's charge −1 it brings the new bond Si136–H209.", "At a level outside the gap of Si, one of the two charges would in time give its carrier to those bands. It stays at the defect here, since this thin cell's gap is wider or its own atoms hold it.", "Bare: The defect may have further levels in its own layer's wider gap, since a charge whose orbital lies in the bands of Si can't be kept on it here.", "With the passivant: The defect may have further levels in its own layer's wider gap, since a charge whose orbital lies in the bands of Si can't be kept on it here.", "Bare: In a separate study of the same states, a cell of twice the area moved HSE06's level +2/+1 by -0.17 eV (15% of the gap) and +1/0 by +0.16 eV (15% of the gap). So the levels aren't converged to better than that."], "conventions": "Edges, levels and orbitals count from each functional's own valence edge of Si, where that layer comes nearest to the bare defect, though a lone interstitial inside that layer counts from the edge at its own place. A built-in field makes that edge vary with depth, which moves any energy that changes the charge. A binding energy is what it takes to remove the passivant, and a reaction energy is negative where passivation gives energy off. An energy at an edge or at mid-gap has the Fermi level there in Si, and each defect in its lowest held charge. Atoms keep their numbers in the clean stack, added ones follow those, and z runs across the layers. Each near atom is at its periodic image nearest the defect, so a bond may cross the cell's edge. An IAO charge is an atom's charge in our DFT code's intrinsic atomic orbitals.", "band_edges_eV": {"HSE06": {"Si": {"valence": 0.0, "conduction": 1.13}, "amorphous SiO₂": {"valence": -3.45, "conduction": 4.02}}, "HISS": {"Si": {"valence": 0.0, "conduction": 1.41}, "amorphous SiO₂": {"valence": -3.95, "conduction": 4.59}}, "TASK": {"Si": {"valence": 0.0, "conduction": 1.0}, "amorphous SiO₂": {"valence": -3.27, "conduction": 5.23}}, "r²SCAN": {"Si": {"valence": 0.0, "conduction": 0.76}, "amorphous SiO₂": {"valence": -2.87, "conduction": 3.49}}, "G₀W₀ from HSE06, in the bulk crystal, on HSE06's scale, with no like correction to the defect's levels": {"known_error": "G₀W₀'s edges aren't shown to be better than the hybrids'. It has no vertex terms or vibrations, its gap of Si is 1.41 eV, or 26% over the 1.12 measured at room temperature, and a start from r²SCAN made seven crystals' gaps 6 to 15% narrower.", "Si": {"valence": -0.55, "conduction": 0.86}}}, "binding_energy_eV": {"against 2 free H atoms": {"with both in charge +2": {"HSE06": 6.16, "HISS": 6.25, "r²SCAN": 6.35}, "with both in charge 0": {"HSE06": 4.95, "HISS": 5.14, "r²SCAN": 5.19}, "at the valence edge": {"HSE06": 4.95, "HISS": 5.14, "r²SCAN": 5.19}, "at mid-gap": {"HSE06": 4.95, "HISS": 5.14, "r²SCAN": 5.19}, "at the conduction edge": {"HSE06": 4.95, "HISS": 5.14, "r²SCAN": 5.19}}, "against 2 separate atoms of interstitial H, as found at one place 5.4 Å into the amorphous SiO₂": {"at the valence edge, where HSE06 gives that the charge +1": {"HSE06": 1.41, "r²SCAN": 2.21}, "at mid-gap, where HSE06 gives that the charge +1": {"HSE06": 2.53, "r²SCAN": 2.97}, "at the conduction edge, where HSE06 gives that the charge −1": {"HSE06": 3.64, "r²SCAN": 3.73}}}, "reaction_energy_at_mid-gap_eV": {"exchanging atoms with H₂ molecules": {"HSE06": -0.42, "HISS": -0.61, "r²SCAN": -0.52}}, "effect on the gap of Si": {"bare, it is neutral across the gap; with the passivant, it is neutral across the gap": ["HSE06", "HISS", "TASK", "r²SCAN"]}, "lowest_held_charges_as_the_Fermi_level_rises_through_that_gap": {"bare": {"HSE06": ["0"], "HISS": ["0"], "TASK": ["0"], "r²SCAN": ["0"]}, "passivated": {"HSE06": ["0"], "HISS": ["0"], "TASK": ["0"], "r²SCAN": ["0"]}}, "charge_transition_levels_eV": {"bare": {"+2/0": {"HSE06": -1.14, "HISS": -0.99, "TASK": -1.5, "r²SCAN": -1.34}}, "passivated": {"+2/0": {"HSE06": -0.53, "HISS": -0.43, "TASK": -0.97, "r²SCAN": -0.76}}}, "agreement_of_the_functionals": {"spread_of_the_binding_energy_at_mid-gap": "0.24 eV, or 5% of HSE06's binding energy", "all_give_the_reaction_with_the_elements_one_sign": true}, "bare_at_mid-gap_in_HSE06": [{"charge": "0", "net_spin_moment_mu_B": 0, "atoms": [{"atom": "Si123", "bonds_angstrom": {"O188": 1.624, "O171": 1.634, "O152": 1.648, "Si95": 2.384}, "bond_angles_degrees": [100.6, 104.1, 106.2, 113.3, 115.8, 117.1], "iao_charge": 1.47, "iao_charge_in_the_clean_stack": 1.83}, {"atom": "Si98", "bonds_angstrom": {"O208": 1.662, "Si95": 2.261, "Si90": 2.351, "Si84": 2.392}, "bond_angles_degrees": [98.7, 105.0, 108.1, 114.1, 114.6, 116.0], "iao_charge": 0.54, "iao_charge_in_the_clean_stack": 1.06}, {"atom": "Si84", "bonds_angstrom": {"Si92": 2.328, "Si76": 2.333, "Si79": 2.372, "Si98": 2.392}, "bond_angles_degrees": [93.3, 97.7, 104.0, 109.4, 112.6, 138.4], "iao_charge": -0.09, "iao_charge_in_the_clean_stack": 0.0}, {"atom": "Si95", "bonds_angstrom": {"Si98": 2.261, "Si103": 2.367, "Si123": 2.384, "Si85": 2.441}, "bond_angles_degrees": [94.0, 98.6, 110.3, 115.9, 118.3, 120.8], "iao_charge": -0.14, "iao_charge_in_the_clean_stack": -0.11}], "distances_across_the_defect_angstrom": {"Si123–Si98": 3.94}, "new_bonds_angstrom": {"Si84–Si98": 2.39, "Si95–Si123": 2.38}, "broken_bonds_angstrom": {"Si84–Si95": 3.77}, "largest_move_of_a_host_atom_angstrom": {"within 5 Å": 1.42, "beyond": 0.38}, "included_correction_for_periodic_images_eV": 0.0}], "passivated_in_HSE06": [{"charge": "+2", "net_spin_moment_mu_B": 0, "atoms": [{"atom": "H209", "bonds_angstrom": {"Si123": 1.45}, "iao_charge": -0.17}, {"atom": "H210", "bonds_angstrom": {"Si98": 1.458}, "iao_charge": -0.08}, {"atom": "Si123", "bonds_angstrom": {"H209": 1.45, "O188": 1.616, "O152": 1.625, "O171": 1.633}, "bond_angles_degrees": [105.8, 108.3, 109.6, 109.9, 110.6, 112.6], "iao_charge": 1.55, "iao_charge_in_the_clean_stack": 1.83}, {"atom": "Si98", "bonds_angstrom": {"H210": 1.458, "O208": 1.603, "O108": 1.845, "Si95": 2.491}, "bond_angles_degrees": [97.5, 100.7, 103.1, 111.4, 113.9, 129.3], "iao_charge": 1.04, "iao_charge_in_the_clean_stack": 1.06}, {"atom": "Si90", "bonds_angstrom": {"O108": 1.782, "O107": 1.813, "Si82": 2.317, "Si81": 2.34}, "bond_angles_degrees": [80.9, 105.5, 109.1, 113.8, 118.7, 122.3], "iao_charge": 0.82, "iao_charge_in_the_clean_stack": 0.47}], "distances_across_the_defect_angstrom": {"Si123–Si98": 4.18}, "new_bonds_angstrom": {"Si90–O107": 1.81, "Si98–O108": 1.85, "Si98–H210": 1.46, "Si123–H209": 1.45}, "broken_bonds_angstrom": {"Si90–Si98": 3.1}, "largest_move_of_a_host_atom_angstrom": {"within 5 Å": 1.03, "beyond": 0.22}, "included_correction_for_periodic_images_eV": 0.1}, {"charge": "0", "net_spin_moment_mu_B": 0, "atoms": [{"atom": "H209", "bonds_angstrom": {"Si123": 1.453}, "iao_charge": -0.18}, {"atom": "H210", "bonds_angstrom": {"Si98": 1.469}, "iao_charge": -0.1}, {"atom": "Si123", "bonds_angstrom": {"H209": 1.453, "O188": 1.624, "O171": 1.624, "O152": 1.624}, "bond_angles_degrees": [107.1, 107.8, 108.1, 110.7, 111.4, 111.7], "iao_charge": 1.55, "iao_charge_in_the_clean_stack": 1.83}, {"atom": "Si98", "bonds_angstrom": {"H210": 1.469, "O208": 1.652, "Si95": 2.28, "Si90": 2.297}, "bond_angles_degrees": [104.5, 105.8, 106.8, 111.3, 112.8, 115.0], "iao_charge": 0.67, "iao_charge_in_the_clean_stack": 1.06}], "distances_across_the_defect_angstrom": {"Si123–Si98": 4.12}, "new_bonds_angstrom": {"Si98–H210": 1.47, "Si123–H209": 1.45}, "largest_move_of_a_host_atom_angstrom": {"within 5 Å": 0.96, "beyond": 0.13}, "included_correction_for_periodic_images_eV": 0.0, "near_atoms_angstrom": {"O188": [-0.34, -0.21, 1.18], "Si123": [1.14, -0.42, 0.54], "H210": [-1.19, 0.4, -0.83], "O171": [1.0, -1.52, -0.64], "O152": [1.72, 0.99, -0.02], "H209": [2.02, -0.87, 1.6], "Si127": [-1.2, -1.15, 2.18], "Si98": [-1.71, 1.07, -2.04], "O158": [-0.58, -0.98, 3.67], "Si95": [-0.1, 2.17, -3.22], "O208": [-2.9, 2.1, -1.53], "O193": [1.12, 1.07, 3.65], "H109": [3.86, 0.51, -0.8], "O108": [-3.53, -0.94, -1.71], "Si90": [-2.83, -0.56, -3.21], "Si132": [0.37, -0.04, 4.58], "O173": [3.49, -2.56, 1.54], "O169": [1.21, -3.69, 2.46], "Si122": [2.77, -3.43, 2.71], "O149": [2.92, -2.66, 4.11], "Si138": [5.08, -2.37, 1.24]}}], "hydrogen's_vibrations_in_r²SCAN": {"charge": "0", "stretches_with_only_that_bond's_atoms_moving_per_cm": [{"bond": "Si98–H210", "length_angstrom": 1.47, "with_H": {"harmonic": 2318, "anharmonic_fundamental": 2262}, "with_D": {"harmonic": 1668, "anharmonic_fundamental": 1639}}], "harmonic_modes_of_its_H_with_all_other_atoms_held_per_cm": [634, 754, 838, 869, 2283, 2347], "their_zero_point_energy_eV": {"H": 0.479, "D": 0.339}}, "higher_forms_with_the_passivant": {"charge +2": {"r²SCAN": [{"eV_higher": 0.84, "net_spin_moment_mu_B": 0, "new_bonds_angstrom": {"Si90–O107": 1.82, "Si95–H210": 1.56, "Si98–O108": 1.96, "Si123–H209": 1.45}, "broken_bonds_angstrom": {"Si90–Si98": 3.37, "Si95–Si98": 3.48}}, {"eV_higher": 0.93, "net_spin_moment_mu_B": 0, "new_bonds_angstrom": {"Si84–Si98": 2.39, "Si95–Si123": 2.38, "O108–H210": 0.98, "O171–H209": 1.01}, "broken_bonds_angstrom": {"Si84–Si95": 3.78}}, {"eV_higher": 1.0, "net_spin_moment_mu_B": 0, "new_bonds_angstrom": {"Si84–Si98": 2.39, "Si95–Si123": 2.37, "O108–H209": 0.98, "O152–H210": 0.99}, "broken_bonds_angstrom": {"Si84–Si95": 3.78}}, {"eV_higher": 1.31, "net_spin_moment_mu_B": 0, "new_bonds_angstrom": {"Si98–Si123": 2.43, "O171–H210": 0.99, "O208–H209": 0.99}}, {"eV_higher": 1.43, "net_spin_moment_mu_B": 0, "new_bonds_angstrom": {"Si84–Si98": 2.37, "Si95–Si123": 2.36, "O188–H209": 0.97, "O208–H210": 0.98}, "broken_bonds_angstrom": {"Si84–Si95": 3.79}}]}, "charge 0": {"r²SCAN": [{"eV_higher": 0.38, "net_spin_moment_mu_B": 0, "new_bonds_angstrom": {"Si98–H210": 1.47, "Si123–H209": 1.46}}, {"eV_higher": 1.18, "net_spin_moment_mu_B": 0, "new_bonds_angstrom": {"Si98–Si99": 2.42, "Si123–H209": 1.45, "O208–H210": 0.97}, "broken_bonds_angstrom": {"Si99–O208": 3.17}}]}}, "charges_tried_and_not_held_with_the_passivant": {"r²SCAN": {"+4": "a hole lay in the stack's own filled states, wholly or in part", "+1": "a hole lay in the stack's own filled states, wholly or in part"}}, "run_times": ["r²SCAN relaxation in our DFT code, 37 runs (207 to 209 atoms): 37 to 572 s each on 16 vCPUs (AMD EPYC, AMD EPYC 9755, Intel Xeon, Intel Xeon 6975P-C).", "search of the defect's forms with the learned potential PET-MAD, 6 runs (207 to 209 atoms): 210 to 384 s each on 16 vCPUs (AMD EPYC, Intel Xeon).", "r²SCAN single point with a search for lower states in our DFT code, 6 runs (207 to 209 atoms): 67 to 263 s each on 16 vCPUs (AMD EPYC, Intel Xeon, Intel Xeon 6975P-C).", "r²SCAN rough single points on the proposed forms in our DFT code, 12 runs (207 to 209 atoms): 24 to 371 s each on 16 vCPUs (AMD EPYC, Intel Xeon, Intel Xeon 6975P-C, Intel Xeon Platinum 8488C).", "relaxations with a learned potential, and not DFT, 16 runs (207 to 209 atoms): 4 to 16 s each on one shared H100.", "HSE06 relaxation in our DFT code (208 atoms): 17 s on one H200.", "HSE06 single point with a search for lower states in our DFT code (208 atoms): 27 s on one H200.", "HSE06 relaxation in our DFT code, 6 runs (207 atoms): 261 to 1,580 s each on 16 vCPUs (Intel Xeon, Intel Xeon 6975P-C).", "HSE06 single point with a search for lower states in our DFT code, 3 runs (207 atoms): 754 to 1,811 s each on 16 vCPUs (Intel Xeon, Intel Xeon 6975P-C).", "HISS single point with a search for lower states in our DFT code, 3 runs (207 atoms): 884 to 2,282 s each on 16 vCPUs (Intel Xeon).", "HISS single point with a search for lower states in our DFT code (208 atoms): 50 s on one H200.", "TASK single point with a search for lower states in our DFT code, 4 runs (207 to 208 atoms): 72 to 285 s each on 16 vCPUs (AMD EPYC, Intel Xeon).", "r²SCAN relaxation in our DFT code, 29 runs (208 to 209 atoms): 10 to 21 s each on one H100.", "r²SCAN single point with a search for lower states in our DFT code, 4 runs (209 atoms): 10 to 11 s each on one H100.", "HSE06 relaxation in our DFT code, 6 runs (209 atoms): 13 to 22 s each on one H100.", "HSE06 single point with a search for lower states in our DFT code, 5 runs (209 atoms): 25 to 30 s each on one H100.", "HISS single point with a search for lower states in our DFT code, 2 runs (209 atoms): 40 to 43 s each on one H100.", "TASK single point with a search for lower states in our DFT code, 2 runs (209 atoms): 10 s each on one H100.", "r²SCAN displacements of hydrogen in our DFT code (209 atoms): 539 s on 16 vCPUs (AMD EPYC 9755)."]}